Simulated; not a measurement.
{"property": "XPS core-level shifts at a defect", "host": "fluorite CaF₂", "formula": "CaF2", "space_group": "Fm-3m", "defect": "an interstitial F", "symbol": "F_i(-1)", "charge": -1, "series": ["Core-level shifts of the host's atoms around native defects in fluorite CaF₂"], "method": "Every value is calculated by DFT, and not measured, in the plane-wave PAW program VASP 6.6.1. The cell has 120 sites, on a lattice from r²SCAN in our DFT code, with one mean-value k-point, a cutoff of 410 eV and the PAW files Ca_sv and F. The start is the lowest state of this charge in an earlier search of many sites, shapes and spins, in r²SCAN and HSE06. Its relaxation is in the meta-GGA r²SCAN, as a closed shell. That state's bonds, charges and core levels are used to choose at most three atoms, within 5.5 Å of the defect. On that structure, r²SCAN, the screened hybrid HSE06 and the GGA PBEsol give each one's binding energy as the difference of two total energies (ΔSCF), without and with a whole core hole. Its electron leaves the cell, the valence electrons relax, and the atoms and the other core electrons are held. The hole has no spin, and there is no spin–orbit coupling. Such an energy holds a constant of the PAW file, so only its shift is given, from a reference in the same supercell. Our own code aligns each cell with the perfect one by its far atoms' core levels, and takes out the potential of a charged defect's images, as Kumagai and Oba's point charges (Phys. Rev. B 89, 195205) in the crystal's calculated static permittivity. Bader charges are from critic2, with the smooth valence density summed in the whole density's basins, so they can differ from all-electron ones. The warm-ups start from neutral atoms' density, which in a charged cell draws a harmless warning from VASP's mixer (BRMIX).", "definitions": "A positive shift is to a higher binding energy. It's that between two peaks of one sample, with one Fermi level, in the limit of few defects. A defect that moves the Fermi level also moves all the peaks together, which isn't counted. A charged defect's own potential is counted, with no screening by free carriers or by a nearby defect of the other sign. The initial-state part is from the Kohn–Sham core level in the ground state, and the screening part is the rest, which is negative where the electrons screen the hole better than at the reference. The final state is the one that an SCF with a closed shell reached, and there are no satellites, widths or intensities. Few atoms lie beside a dilute defect, so a shift doesn't show that its peak could be seen. A small v is a vacancy.", "lab_check": "This method missed its lab check, whose mark was a mean miss of 25%. On 36 shifts of a host's atom with one or two known bonds changed, r²SCAN's mean miss was 0.63 eV, or 56% of the measured shifts' mean size (59% in HSE06 and 52% in PBEsol). Of the 34 that were measured at 0.3 eV or more, it gave 33 the right sign and 1 almost no shift, but it gave the smaller shift of Si–H in silicon the wrong sign. All are lines of O, C, Si, Ge or As, so no metal's line was checked, and none was measured at a lone defect in a bulk crystal. They are of the same bond at a surface, at an interface or in a film, where its strain, screening and charge differ. Our shift was too large in 13 of the 14 where our defect was charged (mostly O–H), and too small in 15 of the 22 where it was neutral. On 6 shifts between two forms of a guest, mostly in heavily doped or implanted samples, r²SCAN's mean miss was 2.55 eV (89%), with every sign right. Most of that miss is from two shifts in SiO₂ between forms of opposite charge, which it made about 2.5 times too large.", "known_error": "In our tests in r²SCAN, a cell about twice as large moved 35 shifts at 16 charged defects by a mean 0.02 eV (1.5% of their mean size) and at most 0.08, and 12 shifts at 6 neutral ones by a mean 0.04 eV (6%) and at most 0.15, at a deep defect in silicon. A cutoff of 600 eV with harder PAW files for the light elements moved 20 shifts by a mean 0.01 eV (0.7%). Like atoms' core levels in the perfect cells differ by up to 0.04 eV, and mostly by under 0.01, so a shift of under 0.1 eV means little. Searching 61 defects again, with three times the random moves, found a lower state at 7 of their 183 stable charges (4%).", "notes": ["A list of an atom's neighbours stops at twelve or fourteen, and may skip mere contacts, so more atoms can lie within its range of lengths."], "lines": [{"line": "F 1s", "atom": "F1", "which": "part of the defect itself, on no site of F's own or sharing one", "neighbours_in_r²SCAN": "8 F at 2.50 to 2.51 Å and 6 Ca at 2.59 Å", "Bader_charge_in_r²SCAN_e": -0.84, "against": "the line of F in the perfect crystal", "shift_eV": {"r²SCAN": -2.23, "HSE06": -2.29, "PBEsol": -2.13}, "agreement_between_methods": "The three methods agree on the sign. They span 0.16 eV, or 7% of their mean size.", "parts_in_r²SCAN_eV": {"initial_state": -2.09, "screening": -0.14}, "alignment_and_images_included_in_r²SCAN_eV": -0.42, "reference_sites_in_r²SCAN": [{"neighbours": "4 Ca at 2.35 Å", "Bader_charge_e": -0.85}]}, {"line": "Ca 2p", "atom": "Ca15", "which": "the Ca whose bonds the defect changes most, or one of several such, which is on or near a site of its own, 2.6 Å from the nearest part of the defect", "neighbours_in_r²SCAN": "9 F at 2.34 to 2.59 Å", "Bader_charge_in_r²SCAN_e": 1.7, "against": "the line of Ca in the perfect crystal", "shift_eV": {"r²SCAN": -0.44, "HSE06": -0.43, "PBEsol": -0.44}, "agreement_between_methods": "The three methods agree on the sign. They span 0.01 eV, or 2% of their mean size.", "parts_in_r²SCAN_eV": {"initial_state": -0.39, "screening": -0.05}, "alignment_and_images_included_in_r²SCAN_eV": -0.41, "reference_sites_in_r²SCAN": [{"neighbours": "8 F at 2.35 Å", "Bader_charge_e": 1.69}]}], "structure_in_r²SCAN": {"shape": "One F lies between the sites, with 8 F at 2.50 to 2.51 Å and 4 Ca at 2.59 Å.", "largest_force_eV_per_Å": 0.02, "nearest_and_most_shifted_atoms": {"columns": "atom, x, y and z (Å from the defect's middle), Bader charge (e), and initial-state shift (eV; Ca 2p and F 1s) from its own site in the perfect crystal, or for one of the defect's own atoms from its reference", "rows": ["F1 0.000 0.000 0.000 -0.84 -2.09", "F2 1.446 1.446 -1.446 -0.84 -0.56", "F3 -1.449 1.445 -1.445 -0.84 -0.56", "F4 1.446 1.445 1.451 -0.84 -0.57", "F5 1.448 -1.450 -1.444 -0.84 -0.56", "F6 1.444 -1.449 1.449 -0.84 -0.55", "F7 -1.449 -1.450 -1.445 -0.84 -0.57", "F8 -1.451 1.444 1.449 -0.84 -0.56", "F9 -1.448 -1.449 1.449 -0.84 -0.56", "Ca10 2.588 -0.001 0.002 +1.70 -0.38", "Ca11 -0.001 2.588 0.002 +1.70 -0.38", "Ca12 -0.001 -0.002 -2.588 +1.70 -0.38", "Ca13 -2.592 -0.002 0.002 +1.70 -0.38", "Ca14 -0.002 -0.003 2.592 +1.70 -0.39", "Ca15 -0.001 -2.592 0.003 +1.70 -0.39", "F16 4.087 1.356 1.360 -0.85 -0.53"]}, "primitive_cell_Å": ["2.7193 -2.7193 0.0000", "-2.7193 0.0000 -2.7193", "2.7193 2.7193 0.0000"], "supercell_matrix": [[-4, -3, -1], [-2, 2, 1], [-2, -3, -4]], "nearest_image_Å": 12.8}, "run_times": ["r²SCAN relaxation in VASP, with core levels and a triplet's single point (121 atoms): 822 s on 16 vCPUs (AMD EPYC).", "r²SCAN relaxation of the perfect cell in VASP, with core levels (120 atoms): 213 s on 16 vCPUs (AMD EPYC).", "r²SCAN single point in VASP, and its Bader charges in critic2, 2 runs (120 to 121 atoms): 161 to 225 s each on 16 vCPUs (Intel Xeon).", "r²SCAN single points without a core hole and with each, in VASP, from a semilocal warm-up, 3 runs (120 to 121 atoms): 444 to 715 s each on 16 vCPUs (AMD EPYC, Intel Xeon).", "HSE06 single point without a core hole, in VASP, from a semilocal warm-up, 2 runs (120 to 121 atoms): 786 to 981 s each on 16 vCPUs (AMD EPYC, Intel Xeon).", "HSE06 single point with a core hole, in VASP, from a semilocal warm-up, 4 runs (120 to 121 atoms): 547 to 959 s each on 16 vCPUs (AMD EPYC, Intel Xeon).", "PBEsol single points without a core hole and with each, in VASP, from a semilocal warm-up, 3 runs (120 to 121 atoms): 162 to 263 s each on 16 vCPUs (AMD EPYC, Intel Xeon).", "PBEsol single point without a core hole, in VASP, from a semilocal warm-up (120 atoms): 163 s on 16 vCPUs (AMD EPYC)."]}